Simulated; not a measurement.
{"formula": "RbK(OH)Br", "space_group": "P2_1/m", "property": "spin–orbit splittings at the band edges", "method": {"name": "r²SCAN with spin–orbit coupling", "program": "dft", "known_error": "In our tests on 11 semiconductors with no atom heavier than tellurium, r²SCAN's split-off energies were typically 5% under the measured ones (in Carrier and Wei, arXiv:cond-mat/0403409), while its gaps are usually too narrow, and its spin splittings have had only one test against measurement (Sakano et al., arXiv:1205.3005)."}, "notes": ["The bands, and so the gap, were made self-consistent with spin–orbit coupling, with no atom moved.", "The crystal has an inversion, which with time reversal keeps every level twofold, so no band's spins are split.", "The remaining notes are on the crystal's structure and ground state.", "The gap in r²SCAN+rVV10 is typically 20 to 30% too narrow, by our tests."], "values": {"r²SCAN_gap_without_the_coupling_eV": 4.21, "r²SCAN_gap_with_the_coupling_eV": 4.2, "valence_top_at": "Γ", "conduction_bottom_at": "Γ", "valence_spin_splitting_meV": 0, "valence_spin_splitting_coefficient_α_eV_Å": 0, "conduction_spin_splitting_meV": 0, "conduction_spin_splitting_coefficient_α_eV_Å": 0}, "structure": {"cell": {"a": 6.77, "b": 4.321, "c": 8.61, "beta": 108.61}, "sites": [["Rb", "2e", 0.2082, 0.25, 0.3859], ["K", "2e", 0.2076, 0.25, 0.9676], ["O", "2e", 0.8126, 0.25, 0.8358], ["H", "2e", 0.6621, 0.25, 0.8003], ["Br", "2e", 0.6723, 0.25, 0.2845]], "relaxed_in": "r²SCAN+rVV10", "starting_structure": "a calculated one from the Open Quantum Materials Database"}, "ground_state": {"method": "r²SCAN+rVV10", "program": "dft", "energy_above_hull_meV_per_atom": 15, "magnetic_order": "none"}, "notes_on_the_results": {"notes": ["Without the coupling, neither edge is a threefold level that lies clear of the other bands, so no split-off energy is given."]}, "run_times": {"this_property": ["r²SCAN single point, 2 runs (10 atoms): 5 s (36 k-points) and 8 s (144 k-points) on 4 vCPUs (Intel Xeon).", "r²SCAN single point with band energies (10 atoms, 36 k-points, bands at 108 k-points): 12 s on 16 vCPUs (Intel Xeon).", "r²SCAN single point with band energies (10 atoms, 36 k-points, bands at 30 k-points): 13 s on 4 vCPUs (Intel Xeon).", "r²SCAN+SOC single point with band energies (10 atoms, 36 k-points, with a search for the band edges over many further k-points): 11 s on 16 vCPUs (Intel Xeon).", "Together these used 7.9 vCPU-minutes."]}}